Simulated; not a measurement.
{"material": "amorphous Zr₄₂Al₂₃Hf₁₈Si₁₇ oxide", "nominal_atomic_percent": {"Al": 7.97, "Hf": 6.24, "O": 65.34, "Si": 5.89, "Zr": 14.56}, "how_its_cells_were_made": "The learned potential PET-MAD-S 1.6 cooled 6 melts of about 100 atoms (starting temperature 3300 to 3900 K) at 74 to 87 K/ps, with its pressure corrected to DFT's, to 45% of their starting temperature, and then to 300 K in a few ps. VASP, in r²SCAN+rVV10 without spin, then relaxed each glass's atoms and volume at 0 K. Springs kept the hot anions from pairing. So fast a quench leaves more disorder than a real glass has, and the composition may really crystallise or unmix.", "cell": "Number 2 of 6. One cell's values scatter about the glass's.", "atoms_in_the_cell": {"Al": 8, "Hf": 6, "O": 64, "Si": 6, "Zr": 14}, "structure": {"method": "A learned potential's quench, last relaxed in r²SCAN+rVV10 by our DFT code.", "cubic_cell_side_angstrom": 10.554, "positions_angstrom": {"Al": [[9.71, 1.24, 4.11], [9.91, 2.74, 9.25], [5.09, 1.67, 6.16], [6.99, 7.42, 0.83], [7.51, 8.97, 6.39], [2.52, 3.42, 5.38], [3.34, 4.87, 2.68], [9.75, 8.96, 10.38]], "Hf": [[4.09, 9.34, 10.24], [5.92, 4.26, 4.09], [0.66, 4.87, 7.29], [5.77, 4.39, 0.73], [9.05, 0.98, 1.21], [0.94, 6.01, 2.32]], "O": [[4.04, 0.27, 6.28], [5.55, 6.42, 4.56], [7.27, 5.63, 0.6], [5.77, 7.88, 10.22], [10.18, 5.84, 4.03], [1.71, 3.98, 2.91], [8.26, 0.81, 3.15], [4.13, 8.22, 6.79], [1.21, 6.63, 8.25], [2.49, 4.44, 8.43], [1.11, 10.35, 6.87], [6.99, 0.75, 0.95], [8.83, 10.47, 9.96], [6.15, 2.19, 7.5], [4.46, 5.21, 9.89], [3.42, 2.24, 9.11], [0.09, 1.6, 2.55], [6.98, 4.43, 5.81], [0.52, 6.69, 0.4], [9.31, 1.25, 5.82], [9.95, 6.36, 6.45], [6.39, 3.13, 2.37], [8.73, 6.24, 8.77], [3.88, 8.68, 1.62], [2.74, 10.07, 8.85], [3.66, 3.01, 1.29], [9.24, 4.08, 7.1], [9.03, 3.28, 4.17], [9.03, 2.63, 0.21], [5.6, 2.58, 10.18], [6.37, 5.12, 8.32], [5.04, 5.25, 2.29], [8.63, 1.96, 8.27], [9.73, 4.81, 1.89], [7.62, 10.3, 7.63], [2.4, 1.9, 4.42], [10.35, 10.03, 4.05], [6.15, 9.58, 5.42], [9.31, 9.03, 6.37], [2.56, 5.47, 1.19], [3.8, 2.81, 6.55], [5.43, 10.33, 9.2], [4.27, 5.66, 7.02], [2.68, 6.37, 3.48], [1.23, 2.89, 6.63], [3.33, 7.61, 9.27], [7.64, 5.46, 3.44], [1.98, 5.11, 5.74], [0.07, 9.01, 8.89], [8.66, 7.76, 0.44], [6.12, 2.15, 4.8], [3.66, 0.6, 0.62], [10.42, 9.82, 1.28], [3.8, 8.82, 4.38], [7.95, 7.53, 4.98], [1.64, 7.83, 5.82], [0.57, 7.94, 3.0], [0.51, 1.47, 8.85], [2.09, 10.18, 2.75], [4.56, 0.33, 3.1], [6.83, 7.6, 7.33], [3.93, 4.15, 4.31], [6.78, 7.83, 2.53], [0.05, 4.35, 9.39]], "Si": [[0.58, 9.54, 2.74], [4.05, 2.02, 0.02], [4.58, 9.39, 5.74], [6.92, 6.97, 3.86], [3.64, 9.57, 2.91], [9.15, 4.72, 3.43]], "Zr": [[6.96, 0.91, 9.24], [2.32, 5.85, 9.8], [5.3, 6.9, 8.4], [9.34, 5.69, 10.48], [1.8, 8.56, 7.85], [8.02, 5.9, 6.99], [2.09, 2.04, 2.58], [4.57, 3.94, 8.14], [3.35, 6.6, 5.35], [6.34, 1.18, 2.83], [9.72, 0.06, 7.71], [8.03, 2.7, 6.37], [10.29, 7.79, 5.09], [2.17, 1.33, 7.64]]}}, "density": {"method": "The volume that VASP's r²SCAN+rVV10 gave after the learned potential's quench.", "known_error": "It was 4% from the measured density (root mean square) in 45 oxide glasses and dense films.", "g_per_cm3": 5.31}, "thermal_conductivity": {"method": "Calculated by the harmonic theory of Allen and Feldman, in r²SCAN+rVV10 without spin, by our plane-wave PAW DFT code. That relaxed the cell's atoms again at its volume, to 0.003 eV/Å, and found its force constants by perturbation theory, at 500 eV and Γ. They were interpolated to 4×4×4 wavevectors, with the long-ranged forces of the Born charges. A mode's diffusivity sums its couplings to the others by the heat flux, and we gave that sum's delta function a Gaussian's standard deviation of 1.3 meV, which is four spacings of the lower half of the modes. The modes have Bose–Einstein statistics, and the structure is frozen at every temperature. Anharmonicity, the long free paths of sound waves, any electrons' heat and a film's interfaces are left out.", "known_error": "It usually reads low, and it failed its check on films. For about 55 bulk oxide glasses at room temperature, it gave a median 0.8 of the measured value, and 0.65 to 1.1 for eight in ten. About a quarter of those were measured as diffusivities, which we multiplied by our own heat capacities. For 19 oxide and nitride films the median was 0.8 too, but that range was 0.5 to 1.6, and it predicted the changes between one laboratory's films no better than assuming none. In–Zn and In–Ga–Zn oxides read 0.45 to 0.75, and no oxide of Hf or Zr could be checked. Other temperatures are nearly unchecked, and the cold values can be much lower still, as Si₃N₄'s was at 100 K.", "at_300_k_w_per_m_k": 0.922, "along_x_y_and_z_at_300_k_w_per_m_k": [0.941, 0.886, 0.94], "by_temperature_w_per_m_k": {"100 K": 0.422, "150 K": 0.608, "200 K": 0.747, "250 K": 0.849, "300 K": 0.922, "400 K": 1.02, "500 K": 1.07, "600 K": 1.1}}, "dielectric_response": {"method": "Perturbation theory in r²SCAN+rVV10 by our DFT code, on a shifted 2×2×2 mesh, with the ions' part from the harmonic modes at Γ. One soft mode can dominate that part in a cell.", "known_error": "These weren't themselves checked against measurements. In 356 oxide cells both constants were a median 2% above those of a method in VASP, whose static constant erred by about 25% against measured oxides. That one was 1.6 to 1.8 times too high for five of nine films with much La or Zr, and only 0.4 to 0.6 of the four highest measured constants, those of Nb₂O₅, SrTa₂O₆, LaLuO₃ and a bismuth borate.", "electronic_dielectric_constant": 3.82, "static_dielectric_constant": 14.6, "mean_born_charges_e": {"Al": 2.98, "Hf": 4.79, "O": -2.22, "Si": 3.45, "Zr": 4.92}}, "run_times": ["r²SCAN+rVV10 relaxation, perturbation theory with a field and Allen–Feldman sums in our DFT code (98 atoms): 555 s on 16 vCPUs (AMD EPYC)."]}